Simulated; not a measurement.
{"formula": "La4SbSeS2", "space_group": "P2/m", "property": "electric field gradients and quadrupole couplings", "method": {"name": "r²SCAN+rVV10", "program": "dft", "known_error": "In our tests on 74 crystals, 83 quadrupole couplings of various elements lay typically 10% from the measured ones, and within 25% four times in five, though small ones can be far off."}, "notes": ["The gradients are for atoms at rest. Vzz is the tensor's principal value of largest size. A coupling is the size of eQVzz/h, for the isotope's tabulated quadrupole moment Q (Stone, IAEA, INDC(NDS)-0833, 2021). A site's number counts its element's sites in the structure's order.", "Spin–orbit coupling is left out, which can move the gradients at and beside Sb. In our tests it moved some heavy elements' by next to nothing, and Bi's in Bi₂Se₃ by over half."], "caution": "Some of these results are doubtful; see the notes after them.", "structure": {"cell": {"a": 7.436, "b": 4.3, "c": 7.498, "beta": 109.41}, "sites": [["La", "2m", 0.2492, 0, 0.7312], ["La", "2n", 0.2635, 0.5, 0.2729], ["Sb", "1a", 0, 0, 0], ["Se", "1e", 0.5, 0.5, 0], ["S", "1f", 0, 0.5, 0.5], ["S", "1g", 0.5, 0, 0.5]], "relaxed_in": "r²SCAN+rVV10", "starting_structure": "a calculated one from the Alexandria database"}, "values": {"sites": {"La1": {"Vzz_1e21_V_per_m2": -4.68, "asymmetry": 0.23, "isotope": "139La", "quadrupole_coupling_size_MHz": 23.3, "highest_NQR_line_MHz": 4.97}, "La2": {"Vzz_1e21_V_per_m2": 4.66, "asymmetry": 0.24, "isotope": "139La", "quadrupole_coupling_size_MHz": 23.2, "highest_NQR_line_MHz": 4.95}, "Sb": {"Vzz_1e21_V_per_m2": 0.44, "asymmetry": 0.5, "Vzz_axis": "at 52° to its shortest bond (to La)", "isotope": "121Sb", "quadrupole_coupling_size_MHz": 5.79, "highest_NQR_line_MHz": 1.66}, "Se": {"Vzz_1e21_V_per_m2": -1.98, "asymmetry": 0.76}, "S1": {"Vzz_1e21_V_per_m2": -0.83, "asymmetry": 0.24, "isotope": "33S", "quadrupole_coupling_size_MHz": 1.39, "highest_NQR_line_MHz": 0.7}, "S2": {"Vzz_1e21_V_per_m2": -0.51, "asymmetry": 0.16, "isotope": "33S", "quadrupole_coupling_size_MHz": 0.854, "highest_NQR_line_MHz": 0.429}}}, "ground_state": {"method": "r²SCAN+rVV10", "program": "dft", "energy_above_hull_meV_per_atom": 28, "magnetic_order": "none"}, "notes_on_the_results": {"notes": ["At Sb, a coarser mesh of k-points changes the gradient by 13%.", "By Löwdin's projections, Sb's p orbital along the axis of Vzz holds 1.29 electrons, and the two across it 1.29 each on average. These counts move charge from anions to cations, so they compare only between sites with like neighbours, and to about 0.03 electron. In our tests an imbalance of under 0.2 electron followed the gradient poorly.", "At La1, La2, Se, S1 and S2, a coarser mesh of k-points may change the gradient by up to a quarter, or by 0.04 × 10²¹ V/m² where it is small."]}, "run_times": {"this_property": ["r²SCAN+rVV10 single point with electric field gradients, 2 runs (8 atoms): 20 s (864 k-points) and 37 s (1,760 k-points) on 16 vCPUs (AMD EPYC).", "r²SCAN+rVV10 single point (8 atoms, 384 k-points): 10 s on 16 vCPUs (AMD EPYC).", "Together these used 18 vCPU-minutes."]}}